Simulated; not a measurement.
{"fragment": "SiH2I2", "formula": "SiH2I2", "covered_by": "Cl*, 10 in the cell, or 6.3 a nm²", "face": "PtSi(011)", "about": "Part of a network of reactions for the thermal atomic layer deposition of PtSi on itself. The slab was cut from the crystal at rev-vdW-DF2's lattice (a = 5.657, b = 3.626, c = 5.967 Å), and is 8.2 Å thick, with its lowest 50% of atoms held and Si outermost. In rev-vdW-DF2 it had the lowest surface energy of 37 endings of 9 low-index faces that aren't polar, each in its smallest cell, at chemical potentials midway between those of the film's equilibria with its two neighbouring solids. In rev-vdW-DF2's tests of this slab with Cl, CO and an adatom, a finer k-mesh than the energies' moved an energy of adsorption by up to 0.02 eV (1.4%), and more held layers by 0.11 eV (9.7%), where the percentages are of those energies' mean size.", "method": "Plane-wave PAW DFT in our DFT code. rev-vdW-DF2 made the structures and vibrations, from starts that learned potentials proposed, and r²SCAN+rVV10, optB88-vdW and RPBE are single points on those structures. optB88-vdW is close kin to rev-vdW-DF2, so their agreement shows little. RPBE has no dispersion, so it binds large fragments too weakly, to the slab and to each other. A star marks what is adsorbed. Energies are electronic, with no zero-point energy unless they say so. PET-MAD ran with D3 dispersion. The slab is Pt48Si48, with its lowest 48 atoms held, in a cell of 1.58 nm² by 27.5 Å, with a dipole correction. Its k-mesh is 2×2 shifted for structures and 2×2 shifted for energies, which are extrapolated from a Gaussian smearing of 0.2 eV. Each energy had a search for lower electronic states. rev-vdW-DF2's also tested for a magnet, and the other methods have spin only where it found one. In a bond or a structure the slab's atoms are marked (s) and the layer's (l), and z is from the slab's highest atom under the layer alone. Atoms count as bonded within 1.22 times the sum of their covalent radii plus 0.1 Å, and hollows of different stacking aren't told apart. Wavenumbers are with the slab held still, so by the reduced mass the stretch of a bond to one of its atoms is too low, by up to about half where that atom is much the lighter. The layer is held still too, so the stretch of a heavy atom's bond to one of its light atoms can be several times too low. The layer's copies are spectators, and whatever the equation names is added to them. Every structure has that same count, which stay whole on the slab but are arranged anew, and its energy is taken against the layer alone, as its own search arranged it, which needn't be the lowest way. What is added can squeeze the spectators into the rest of a small cell, which can cost more than on a wide face at this coverage. Only a metal atom that is added, bare or in a complex, may bond to spectators, and not if one of its ligands is their like. Any other bond to one counts as another species, and so as another step. Whether such a layer would form, or last at a process's temperature, isn't tested here.", "the_layer_alone_in_rev-vdW-DF2": {"copies_by_their_bonds": {"Cl to 1 Si": 8, "Cl to 1 Pt and 1 Si": 2}}, "known_errors": ["Against 9 binding energies of H, O and small molecules on Ru, Rh and Ir, derived from measurements, the mean absolute error was 0.33 eV (29% of the mean size) in rev-vdW-DF2, 0.49 (43%) in r²SCAN+rVV10, 0.33 (29%) in optB88-vdW and 0.29 (25%) in RPBE. In rev-vdW-DF2, all of them were too strong. RPBE's error is mostly that of NH₃ and two alkanes, which it binds too weakly or not at all. In rev-vdW-DF2, 7 differences between them of over 0.2 eV (0.61 on average) were 25% off, and 100% had the right sign. So rev-vdW-DF2 missed our pass mark (0.2 eV and 25%, with differences under 50% off and 85% right in sign). Trends between faces are barely tested. No measured case had a halogen, a precursor or a large ligand, or was on Mo or a compound.", "That check is of clean faces. Among spectators only two values were checked, water's binding among O on Ru and CO's barrier to burning among O on Rh (with 0.44 of a layer, against the measured 0.5), and the mean absolute error was 0.18 eV (20% of the mean size) in rev-vdW-DF2, 0.33 (37%) in r²SCAN+rVV10, 0.18 (21%) in optB88-vdW and 0.27 (30%) in RPBE. These are too few for a pass.", "A lower arrangement may exist. A fragment that is no step's reactant has seldom had such a start.", "Of 161 random states and tops on covered faces, a search twice as long from another seed found one lower by over 0.1 eV for 29 (18%), by 1.12 eV at most, and only a higher one for 25. It found one for 1 of the 2 that had none.", "In 14 random cases with no spin in the narrower cells, VASP's r²SCAN+rVV10 gave the saddles' heights over their two ends within 0.008 eV of this program's on average (1.0% of their mean size), and 0.04 eV at worst."], "search": "The learned potential PET-MAD relaxed 56 starts, and then 48 changes to the lowest. The starts brought the free molecule down onto the layer or into a hole in it, or took its poses from the clean face, so a lower form may lie behind a barrier. Another learned potential relaxed the lowest again. DFT relaxed 4 of the proposed structures.", "reaction": "SiH2I2(g) → SiH2I2*", "its_energy_eV": {"covered": {"rev-vdW-DF2": -0.32, "r²SCAN+rVV10": -0.34, "optB88-vdW": -0.48, "RPBE": 0.22, "range": "0.70 eV, 206% of their mean size (0.16 eV without RPBE)", "signs": "differ, but only by RPBE's"}, "clean": {"rev-vdW-DF2": -0.58, "r²SCAN+rVV10": -0.65, "optB88-vdW": -0.67, "RPBE": 0.29}}, "rise_from_the_clean_face_eV": {"rev-vdW-DF2": 0.26, "r²SCAN+rVV10": 0.3, "optB88-vdW": 0.19, "RPBE": -0.07, "range": "0.37 eV, 180% of their mean size (0.11 eV without RPBE)", "signs": "differ, but only by RPBE's"}, "in_rev-vdW-DF2": {"bonded": "it lies clear of the slab", "bonded_on_the_clean_face": "I to 1 Si", "bonds_to_the_slab_Å": "none, and the nearest contact is 3.83 Å", "own_bonds_Å": {"I1–Si2": 2.46, "Si2–H3": 1.49, "Si2–H4": 1.49, "Si2–I5": 2.46}, "bader_charge_e": 0.03, "bader_charges_e": {"I1": -0.5, "Si2": 2.28, "H3": -0.62, "H4": -0.62, "I5": -0.5}, "work_function_eV": {"the_layer_alone": 5.53, "with_it": 5.61}, "wavenumbers_cm-1": "11 13 17 25 34 73 86 313 374 487 639 759 898 2171 2196", "to_the_nearest_spectators_Å": ["Si2–Cl(l) 3.80", "I1–Cl(l) 3.88", "I5–Cl(l) 3.89"], "structure_Å": "I1 0.00 0.00 4.87; Si2 -2.32 0.18 4.08; H3 -3.10 -0.93 4.67; H4 -2.31 0.13 2.59; I5 -3.32 2.31 4.79; Cl(l) -0.43 2.41 1.64; Cl(l) -0.22 -2.09 1.61; Cl(l) -5.12 1.09 1.56"}, "notes": ["SiH2I2* is bound differently on the clean face (I to 1 Si), so the two faces' values are of unlike states."], "notes_on_the_results": {"doubts": ["SiH2I2*, with the layer, moves an atom of the slab by about 0.78 Å, so it doesn't simply lie on the face as that was cut."]}, "run_times": ["a search for a fragment's layers with the learned potential PET-MAD (120 atoms): 2,849 s on 16 vCPUs (AMD EPYC).", "anneals by molecular dynamics, and relaxations with a learned potential, and not DFT (106 atoms): 111 s on one shared H100.", "relaxations with a learned potential, and not DFT, 2 runs (106 to 111 atoms): 1 to 2 s each on one shared H100.", "rev-vdW-DF2 relaxation of a slab in our DFT code, 9 runs (106 to 111 atoms): 118 to 494 s each on 16 vCPUs (AMD EPYC).", "rev-vdW-DF2 single point on a slab in our DFT code, with a search for lower electronic states, 4 runs (106 to 111 atoms): 56 to 606 s each on 16 vCPUs (AMD EPYC, Intel Xeon).", "a search for a fragment's poses with the learned potential PET-MAD (101 atoms): 768 s on 16 vCPUs (AMD EPYC).", "a search for a fragment's poses among spectators with the learned potential PET-MAD (111 atoms): 517 s on 16 vCPUs (AMD EPYC).", "r²SCAN+rVV10 single point on a slab in our DFT code, with a search for lower electronic states, 2 runs (106 to 111 atoms): 271 to 299 s each on 16 vCPUs (AMD EPYC).", "optB88-vdW single point on a slab in our DFT code, with a search for lower electronic states, 2 runs (106 to 111 atoms): 74 to 89 s each on 16 vCPUs (AMD EPYC).", "RPBE single point on a slab in our DFT code, with a search for lower electronic states, 2 runs (106 to 111 atoms): 40 to 57 s each on 16 vCPUs (AMD EPYC).", "rev-vdW-DF2 force constants of an adsorbate by finite differences in our DFT code (111 atoms): 944 s on 16 vCPUs (AMD EPYC)."]}